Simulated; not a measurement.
{"formula": "Mg2Zn3SeS4", "space_group": "I-4m2", "property": "surface energy and band edges", "of": {"face": "(1 0 1)", "terminations": ["Zn, with S at 0.18 Å and Zn at 0.72 Å beneath it as cut", "Se, with Mg at 0.22 Å beneath it as cut"]}, "method": {"name": "r²SCAN on a slab", "program": "dft"}, "notes": ["The cut breaks 5.4 Zn–S (2.35 to 2.36 Å), 1.8 Mg–S (2.44 Å) and 1.8 Mg–Se (2.53 Å) bonds per nm², for the two new faces together.", "The slab's two sides differ, so its energy and stress are their means, and any pair of numbers is in the order of the terminations.", "The slab is bare and stoichiometric. A learned potential (PET-OMat) chose its cut.", "The remaining notes are on the crystal's structure and ground state.", "The gap in r²SCAN is typically 20 to 30% too narrow, by our tests."], "caution": "Some of these results are doubtful; see the notes after them.", "values": {"mean_surface_energy_J_per_m2": null, "ionisation_energy_eV": null, "electron_affinity_eV": null}, "structure": {"cell": {"a": 3.917, "c": 27.898}, "sites": [["Mg", "4e", 0, 0, 0.1925], ["Zn", "2a", 0, 0, 0], ["Zn", "4e", 0, 0, 0.4066], ["Se", "2c", 0, 0.5, 0.25], ["S", "4f", 0, 0.5, 0.0467], ["S", "4f", 0, 0.5, 0.6403]], "relaxed_in": "r²SCAN", "starting_structure": "a calculated one, made by putting other elements into a structure from the Materials Project or the Crystallography Open Database and relaxing it with the learned potential PET-OMat", "slab": {"atoms": 50, "thickness_A": 19.4, "surface_cell": {"a": 3.92, "b": 14.22, "gamma": 97.9}}}, "ground_state": {"method": "r²SCAN", "program": "dft", "energy_above_hull_meV_per_atom": 41, "magnetic_order": "none"}, "notes_on_the_results": {"notes": ["As cut, the slab has an electric field inside, from a polar cut or from charge that passes between its sides, and it wasn't relaxed. Another termination of this face needn't have one. Such a field tilts a slab's levels, and makes its energy depend on its thickness. So its figures are unreliable, and none is given as a value."], "on_the_method": {"known_error": "None applies, since it gives no value."}}, "run_times": {"this_property": ["The learned potential PET-OMat, first guess at the structure, which DFT may not use (10 atoms): 8 s on 4 vCPUs (AMD EPYC).", "The learned potential PET-OMat, screening and relaxations of candidate slabs, 4 runs (at most 128 atoms): from 32 s (1 face) to 6.3 min (14 faces) on 16 vCPUs, summing to 9.2 min.", "r²SCAN relaxation in a fixed cell (60 atoms, 3 k-points, cell with vacuum, 4 steps): 28 s on 16 vCPUs (AMD EPYC).", "r²SCAN single point (60 atoms, 8 k-points, cell with vacuum): 58 s on 16 vCPUs (AMD EPYC).", "r²SCAN single point, 3 runs (10 atoms): from 11 s (78 k-points) to 28 s (84 k-points) on 4 vCPUs, summing to 57 s.", "r²SCAN relaxation in a fixed cell, 4 runs (cell with vacuum): from 13 s (40 atoms, 9 k-points, 3 steps) to 82 s (90 atoms, 5 k-points, 5 steps) on 16 vCPUs (Intel Xeon), summing to 3.2 min.", "r²SCAN relaxation in a fixed cell (20 atoms, 9 k-points, cell with vacuum, 3 steps): 26 s on 4 vCPUs (Intel Xeon).", "r²SCAN single point, 11 runs: from 23 s (60 atoms, 3 k-points, cell with vacuum) to 2.3 min (50 atoms, 56 k-points, cell with vacuum) on 16 vCPUs, summing to 12 min.", "r²SCAN single point, 3 runs (20 atoms): from 21 s (32 k-points) to 34 s (16 k-points, cell with vacuum) on 4 vCPUs (Intel Xeon), summing to 87 s.", "r²SCAN single point with band energies, 3 runs (cell with vacuum): from 62 s (40 atoms, 16 k-points, bands at 28 k-points) to 3.5 min (90 atoms, 6 k-points, bands at 15 k-points) on 16 vCPUs (Intel Xeon), summing to 7.6 min.", "r²SCAN single point with band energies (10 atoms, 49 k-points, bands at 1 k-point): 12 s on 4 vCPUs (Intel Xeon).", "HSE06 single point with band energies (10 atoms, 49 k-points, bands at 2 k-points): 18 s on 16 vCPUs (Intel Xeon).", "HSE06 single point, 3 runs (cell with vacuum): from 32 s (20 atoms, 9 k-points) to 5.9 min (60 atoms, 4 k-points) on 16 vCPUs (Intel Xeon), summing to 9.2 min.", "Together these used 12 vCPU-hours.", "These runs were for 5 cuts of its faces together."]}}